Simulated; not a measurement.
{"series": "A molecule parts over two of the surface's atoms (the proton's relay: none; the surface: fluorinated monoclinic HfO₂(-111), with 18.3 F per nm²; the site: 1; the cation's halogens: F₅; the atoms to which its halves are drawn: Hf and O)", "what_changes": "the etchant", "about": "These values are gathered from the members' own records, and the series may have further members that aren't given here. A pair of members is compared in the methods that have both. The methods disagree on it if two put it in opposite orders, each by more than any stated margin, and it's otherwise too close to tell if one is within that margin. Signs are counted likewise. A percentage is null where the mean size is within the margin. Agreement between methods doesn't show that they're right.", "quantities": [{"quantity": "the adsorption energy, in eV", "methods_and_checks": ["Plane-wave PAW DFT on slabs in the DFT code, with no zero-point terms. A learned potential proposed the structures, r²SCAN+rVV10 converged them, and any other method is a single point on those. This sort of step hasn't been checked against measurements. Where 17 saddles from the same search were set against experiments, mostly for small molecules on silicon and metals, r²SCAN+rVV10's energy from the gas was off by 0.38 eV on average (70% of their mean size), and too low in 16. RPBE has no dispersion term, so can put a state that dispersion binds, as it does a large adsorbed molecule, far too high. The methods' agreement is therefore also counted without it."], "members": [{"member": "HCl", "note": "Its own record lists a doubt.", "r²SCAN+rVV10": -0.37, "HSE06-D3(BJ)": -0.35, "rev-vdW-DF2": -0.25, "RPBE": 0.27, "ωB97M-V": -0.38}]}]}